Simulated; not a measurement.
{"formula": "Tl2TcI2Cl4", "space_group": "C2/m", "property": "refractive index and optical absorption", "method": {"name": "r²SCAN+rVV10 by independent particles, moved to HSE06's gap, without excitons, local fields, phonons or spin–orbit coupling", "program": "dft", "known_error": "We have no test on magnets, and in our tests on 54 other crystals with direct gaps over 1.2 eV, it missed the refractive index measured below the gap by 3% on average."}, "notes": ["Spin–orbit coupling, which is left out, may change the gap and this spectrum.", "The onsets share the error of HSE06's gap. In our one test on a magnet of a 4d or 5d metal HSE06's gap was about 2 eV wider than the measured one, and in 44 magnetic insulators of 3d metals it missed by 0.7 eV on average.", "The remaining notes are on the crystal's structure and ground state.", "Without a U, the gap in r²SCAN+rVV10 of a compound with moments on an open d shell can be several times too narrow.", "r²SCAN+rVV10 can choose the wrong magnetic order, or give one to a crystal that really has none."], "structure": {"cell": {"a": 12.797, "b": 7.064, "c": 7.185, "beta": 124.39}, "sites": [["Tl", "4i", 0.2497, 0, 0.7949], ["Tc", "2a", 0, 0, 0], ["I", "4i", 0.2563, 0, 0.3109], ["Cl", "8j", 0.0228, 0.2352, 0.7925]], "relaxed_in": "r²SCAN+rVV10", "starting_structure": "a calculated one from the Alexandria database"}, "values": {"refractive_index_at_long_wavelengths": 2.36, "electronic_permittivity": 5.57, "refractive_index_at_589_nm": 2.68, "refractive_index_at_589_nm_by_polarisation": {"at 24° from c": 2.57, "at 15° from b": 2.6, "at 55° from a": 2.85}, "birefringence_at_long_wavelengths": 0.118, "birefringence_at_589_nm": 0.283, "abbe_number": null, "onset_of_direct_absorption_at_1_per_μm_eV": 2.29, "onset_above_band_gap_eV": 0.18, "onset_of_direct_absorption_at_10_per_μm_eV": 2.46, "direct_absorption_at_589_nm_per_μm": 0, "efficiency_of_an_ideal_solar_cell_0.5_μm_thick_by_direct_absorption_percent": 15.5}, "ground_state": {"method": "r²SCAN+rVV10", "program": "dft", "energy_above_hull_meV_per_atom": 6, "magnetic_order": "antiferromagnetic"}, "notes_on_the_results": {"notes": ["Every transition is moved up by 0.66 eV, which makes the least direct gap 2.19 eV, as in HSE06. The band gap in HSE06 is 2.11 eV, and without phonons nothing is absorbed between the two.", "The transition across r²SCAN+rVV10's least direct gap is forbidden or nearly so: its Kane energy 2|p|²/m is under 0.01 eV. The first transition at that point whose mean Kane energy is 1 eV or more lies 1.56 eV higher.", "Some polarisation reaches 1 per μm at 2.25 eV, and at 2.34 eV all of them do, a spread of 0.10 eV. The first polarisation lies at 51° from c and the last at 27° from a, 68° apart.", "Up to 9 eV, the mean ε₂, smoothed by 0.1 eV, has peaks of 3.9 at 2.7 eV, 5.1 at 4.1 eV, 6.9 at 5.3 eV and 6.8 at 6.0 eV.", "The mean index rises by 0.4572 from 656 to 486 nm, for an Abbe number of 3.7, which doesn't count, since the crystal absorbs at or near those wavelengths.", "Sunlight (AM1.5G) offers 12.3 mA/cm² above the band gap of 2.11 eV, of which a film 500 nm thick on a mirror, with no reflection at its front, absorbs 9.4 by direct transitions. With only the radiative loss of a perfect absorber with that gap, a film's efficiency would be 15.5%.", "In a magnet one shift for all transitions is crude, and those within an ion's own shell, which colour many such crystals, are missing. Its magnetic order, with its orbitals, has less symmetry than the given structure, and so adds to any difference between polarisations. Domains, or warmth, would average that part out. With Tl, spin–orbit coupling could lower the edge by anything from almost nothing to about 1.2 eV, and no value from this spectrum is corrected for that. If p, d or f levels of Tl and I form a band edge, spin–orbit coupling mixes them, which can brighten a weak or forbidden transition, though not one that parity forbids, and can shrink the spread between polarisations."]}, "run_times": {"this_property": ["HSE06 single point with band energies (18 atoms, 18 k-points, bands at 8 k-points, spin-polarised): 57 s on 32 vCPUs (Intel Xeon).", "r²SCAN+rVV10 single point with independent-particle optics (18 atoms, 72 k-points, 36-point k-mesh for the optics, 207 bands, k·p interpolation between the k-points, spin-polarised): 1.9 min on 16 vCPUs (Intel Xeon).", "r²SCAN+rVV10 single point with independent-particle optics (18 atoms, 72 k-points, 1 k-point for the optics, 44 empty bands, spin-polarised): 66 s on 16 vCPUs (Intel Xeon).", "Together these used 79 vCPU-minutes."]}}